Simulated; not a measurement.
{"formula": "Tl2CoGeO6", "space_group": "R3", "property": "Bader charges", "method": {"name": "r²SCAN+U (U = 2.3 eV on Co), with Bader's analysis of the density", "program": "our DFT code", "known_error": "In our tests on over 100 crystals, our DFT code's and VASP's mean charges of an element differed by 0.01 e in the median, and by about 0.3 e at most, in perchlorates, where our DFT code's match a calculation with all the electrons."}, "notes": ["A Bader charge is not an oxidation state: in a salt it's usually smaller, and in an alloy it also counts how the atoms share the space.", "Our own script averages the atoms' charges, and gives any maximum of the density on a bond between two like atoms of a non-metal or metalloid to those atoms.", "The values leave out spin–orbit coupling.", "The remaining notes are on the crystal's structure and ground state.", "In our tests on oxides, the gap in r²SCAN with a U missed measured ones by 0.5 eV on average, and was about as often too wide as too narrow.", "r²SCAN+U can choose the wrong magnetic order, or give one to a crystal that really has none."], "structure": {"cell": {"a": 5.396, "c": 13.636}, "sites": [["Tl", "3a", 0, 0, 0], ["Tl", "3a", 0, 0, 0.4994], ["Co", "3a", 0, 0, 0.2334], ["Ge", "3a", 0, 0, 0.7291], ["O", "9b", 0.0113, 0.4011, 0.4689], ["O", "9b", 0.0755, 0.7107, 0.308]], "relaxed_in": "r²SCAN+U (U = 2.3 eV on Co)", "starting_structure": "a calculated one from the Alexandria database"}, "values": {"mean_charges_e": {"Tl": 1.62, "Co": 1.43, "Ge": 2.5, "O": -1.19}, "mean_basin_volumes_Å3": {"Tl": 15.4, "Co": 9.0, "Ge": 6.2, "O": 11.4}}, "ground_state": {"method": "r²SCAN+U", "program": "our DFT code", "energy_above_hull_meV_per_atom": 47, "magnetic_order": "antiferromagnetic"}, "run_times": {"this_property": ["Our DFT code, r²SCAN+U single point with Bader charges (20 atoms, 200 k-points, spin-polarised): 74 s on 16 vCPUs (AMD EPYC)."]}}